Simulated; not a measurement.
{"formula": "SrSbTeO6", "space_group": "P-31c", "property": "magnetic ground state among collinear orders", "method": {"name": "r²SCAN", "program": "dft", "known_error": "On insulators without a U in our tests, it told rightly whether a magnet has a net moment or is an antiferromagnet in 124 of 135, missed measured ordered moments by 0.4 μB on average, and gave an order to 9 of 22 that really have none. Its competing phases and elements may have used any of our builds. Put on one zero, their energies agreed within 0.13 meV per atom in nine of ten, but about one magnetic run in fifty ended in another state."}, "notes": ["The moments are spins alone, and a site's is that within a sphere whose radius is about 0.4 of its atom's shortest bond.", "The values leave out spin–orbit coupling.", "By the formula's charges, its Sb or Te has a partly filled s shell, so in the real crystal those ions may split into two valences, and have no moments. In our tests the lowest forms of BaBiO₃, SrBiO₃ and BiO₂ had two Bi sites and no moments."], "caution": "Some of these results are doubtful; see the notes after them.", "structure": {"cell": {"a": 5.406, "c": 10.715}, "sites": [["Sr", "2b", 0, 0, 0], ["Sb", "2c", "1/3", "2/3", 0.25], ["Te", "2d", "2/3", "1/3", 0.25], ["O", "12i", 0.0085, 0.3806, 0.1459]], "relaxed_in": "r²SCAN", "starting_structure": "a calculated one from the Alexandria database"}, "values": {"magnetic_order": "antiferromagnetic", "kind_of_order_is_decided_in_this_method": true, "net_moment_μB_per_formula_unit": 0.0, "site_moments_μB": {"Te": [0.13, -0.13], "O": [0.1, -0.1]}, "list_of_orders": [{"order": "the ground state's order", "energy_meV_per_magnetic_atom": -3.5}, {"order": "parallel spins", "energy_meV_per_magnetic_atom": 0}, {"order": "no moments", "energy_meV_per_magnetic_atom": 3.0}]}, "ground_state": {"method": "r²SCAN", "program": "dft", "energy_above_hull_meV_per_atom": 128}, "notes_on_the_results": {"notes": ["By their coarse meshes of k-points, the list's energies can be several meV off.", "Spins are parallel out to 2.60 Å, and opposed in 2/3 of the O–O pairs at 2.88 Å and in 2/3 at 2.97 Å.", "This is the lowest state found from six collinear starts. The list's distances and energies, per Te or O atom, are from rougher runs with fewer k-points, on the structure relaxed from parallel spins. With the full k-points, and relaxed only where that promised a gain, this state lies 3.6 meV per Te or O atom below parallel spins. Relaxing this order promised next to no gain, so its structure is the one to which the parallel start relaxed.", "The ground state's band edges weren't searched for again with spin–orbit coupling, so its gap with that may be too wide.", "In r²SCAN, a gap as narrow as this crystal's is often half the real one, or less."]}}